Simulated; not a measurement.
{"formula": "Ta2Nb6W", "space_group": "P-1", "property": "optical response and colour of a metal", "method": {"name": "r²SCAN", "program": "dft", "known_error": "In our tests on 21 metals, its reflectance near 633 nm missed the measured one by 4 percentage points in the median, but by 19 to 28 in copper, TiN and AuAl₂, and in an earlier test by 38 in VN."}, "notes": ["The spectrum is that of independent particles, without local fields or spin–orbit coupling. The free electrons' damping isn't calculated, but taken as 0.1 eV. The transitions between bands are smeared by 0.1 eV, and their lifetimes, which would smooth peaks and dips, are left out.", "A reflectance is a flat surface's at normal incidence, and the colour is that of its mirror reflection in daylight. They and ε are means over polarisations. The film is free-standing and has that mean ε, and the sunlight is AM1.5G. The sphere is far smaller than the wavelength, and a value for a range is a mean over photon energy.", "The lowest plasmon is taken as the first energy at which ε₁ rises through zero with an ε₂ under 2, or under 5 if that zero is sharp. The strongest peak of energy loss can lie far higher. Over 8 eV ε₁ often grazes zero, so the plasmon can be many eV wide, and another zero could have counted. Its energy hasn't been tested against measurement."], "structure": {"cell": {"a": 2.85, "b": 7.148, "c": 8.06, "alpha": 79.01, "beta": 90.07, "gamma": 82.2}, "sites": [["Ta", "2i", 0.1212, 0.6663, 0.555], ["Nb", "2i", 0.225, 0.3301, 0.1099], ["Nb", "2i", 0.3446, 0.9987, 0.6701], ["Nb", "2i", 0.4373, 0.6723, 0.2196], ["W", "1a", 0, 0, 0]], "relaxed_in": "r²SCAN", "starting_structure": "a calculated one from the Alexandria database"}, "values": {"unscreened_plasma_energy_of_free_electrons_eV": 6.88, "least_unscreened_plasma_energy_over_polarisations_eV": 6.65, "polarisation_of_plasmon_and_onset": "none, as they are those of the mean ε", "lowest_plasmon_eV": 10.36, "interband_onset_eV": null, "reflectance_percent": {"450 nm": 54, "550 nm": 52, "633 nm": 54, "650 nm": 54}, "permittivity_at_633_nm": {"ε1": -1.5, "ε2": 18}, "interband_ε2": {"0.5 eV": 65, "0.75 eV": 19, "1 eV": 11, "1.25 eV": 11, "1.5 eV": 12, "2 eV": 17, "3 eV": 19, "5 eV": 23}, "plasmonic_quality_−ε1/ε2_at_633_nm": 0.09, "colour_CIELAB": {"L*": 78, "a*": 1, "b*": -1, "C*": 2}, "sunlight_absorbed_by_an_opaque_piece_percent": 31, "daylight_through_a_10_nm_film_percent": 23, "width_of_hyperbolic_range_eV": 0.0, "absorption_of_a_small_sphere_in_water_um2_per_um3": {"400 to 700 nm": 13, "700 to 1350 nm": 4.9}, "mean_interband_ε2_from_800_to_2500_nm": 18}, "ground_state": {"method": "r²SCAN", "program": "dft", "energy_above_hull_meV_per_atom": 22, "magnetic_order": "none"}, "notes_on_the_results": {"notes": ["The free electrons' plasma energy is 6.88 eV (7.1 at 22° from b, 6.9 at 39° from c and 6.6 at 46° from a). The mean ε₁ first rises through zero at 2.18 eV, but with an ε₂ of 19 that is too damped to count as a plasmon. The lowest zero that is sharp, or has little loss, is the plasmon at 10.36 eV.", "Up to 8 eV, the mean ε₂ of the transitions between bands has local peaks of 20 at 2.8 eV and 23 at 5.0 eV. It is already over 1 at 0.3 eV, the lowest energy that is looked at, so no onset is given. A clear window, in which it stays under 1 just above the plasmon, is looked for only where the plasmon lies under 5 eV.", "Between 0.5 and 5 eV, a small sphere of it in water absorbs with its most prominent peak at 3.92 eV, where its cross-section for each volume is 27 μm² per μm³ and ε is 0.85 + 14i for the polarisation that absorbs most. The sphere's plasmon needs ε₁ near −3.5 and a small ε₂.", "From 4.82 eV to 4.89 eV, ε₁ is negative for one polarisation and positive for another, and that is the widest of several such stretches. But to count as hyperbolic it has to be larger in size than ε₂ in both, and no such range is 0.05 eV wide. Within that stretch it comes nearest at 4.85 eV, where ε is −0.78 + 22i at 25° from a and 0.94 + 23i at 49° from b."]}, "run_times": {"this_property": ["r²SCAN single point with independent-particle optics (9 atoms, 400 k-points, 200-point k-mesh for the optics, 155 bands, k·p interpolation between the k-points): 63 s on 16 vCPUs (AMD EPYC)."]}}